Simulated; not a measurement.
{"formula": "Y2FePt4Si3", "space_group": "P-4m2", "property": "plasma frequency and Fermi velocity", "method": {"name": "r²SCAN", "program": "The DFT code and BoltzTraP2 26.3.1", "known_error": "In our tests on 28 metals, its plasma frequencies missed the measured ones by 13% in the median and were mostly too high, most of all in the magnets Fe and FeSn, at 1.7 and 2.6 times the measured."}, "notes": ["BoltzTraP2 interpolated the bands from 180 irreducible k-points. The sums over the Fermi surface are at 300 K, without spin–orbit coupling. The plasma frequency is Drude's, unscreened. All electrons are taken to have one mean free path λ, which isn't calculated. Correlations that make electrons heavier are left out.", "These are the figures of the magnetic order that is given, and can change much with that order.", "The remaining notes are on the crystal's structure and ground state.", "r²SCAN puts the magnetic metals Cr, Fe and Co too low in energy beside many of their compounds, so one that has been made can seem unstable, most of all where that element is among its competing phases.", "r²SCAN can give a metal moments that are too large, or that the real one lacks, and can choose the wrong order."], "structure": {"cell": {"a": 4.148, "c": 10.009}, "sites": [["Y", "2g", 0, 0.5, 0.2457], ["Fe", "1a", 0, 0, 0], ["Pt", "1c", 0.5, 0.5, 0.5], ["Pt", "1d", 0, 0, 0.5], ["Pt", "2g", 0, 0.5, 0.8676], ["Si", "1b", 0.5, 0.5, 0], ["Si", "2g", 0, 0.5, 0.6343]], "relaxed_in": "r²SCAN", "starting_structure": "a calculated one from the Alexandria database"}, "values": {"plasma_frequency_eV": 3.68, "rms_fermi_velocity_1e5_m_per_s": 5.23, "resistivity_times_mean_free_path_1e-16_ohm_m2": 19.4, "lowest_plasma_frequency_eV": 0.88, "highest_plasma_frequency_eV": 4.47, "resistivity_times_mean_free_path_along_best_axis_1e-16_ohm_m2": 13.2, "resistivity_times_mean_free_path_along_worst_axis_1e-16_ohm_m2": 346}, "ground_state": {"method": "r²SCAN", "program": "dft", "energy_above_hull_meV_per_atom": 12, "magnetic_order": "antiferromagnetic"}, "notes_on_the_results": {"notes": ["The plasma frequency is 4.47 eV in the ab plane and 0.88 along c, with a root mean square of 3.68. On their own k-mesh, these sums have 0.33 states per eV and atom at the Fermi level.", "The resistivity times λ is 13.2 × 10⁻¹⁶ Ω m² in the ab plane and 346 along c, with a harmonic mean of 19.4."]}, "run_times": {"this_property": ["r²SCAN single point with band energies, 5 runs (20 atoms, 288 k-points, spin-polarised): from 33 s (bands at 40 k-points) to 2.1 min (bands at 320 k-points) on 16 vCPUs, summing to 7.1 min.", "BoltzTraP2, band interpolation and Boltzmann transport, 3 runs (20 atoms, 24 bands): from 6 s (40 irreducible k-points) to 8 s (180 irreducible k-points) on 4 vCPUs (Intel Xeon), summing to 21 s.", "Together these used 1.9 vCPU-hours."]}}